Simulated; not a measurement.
{"formula": "Ba3Pt2Sn3", "space_group": "Cmcm", "property": "orbital make-up of the electronic states", "method": {"name": "r²SCAN, with Löwdin's projections of the states", "program": "our DFT code", "known_error": "In our tests on 61 crystals, our DFT code and VASP agreed within 0.05 eV on a centre and 1 point on a share nine times in ten, but another choice of orbitals often changes a share by 10 to 60% of itself, and typically moves a centre by 0.1 eV, or by 0.3 for an early metal's d and 0.7 for a metal's p."}, "notes": ["Our DFT code projects the states on free atoms' orbitals, made orthogonal by Löwdin's method, and our own script averages over energy, so counts and shares are approximate.", "A shell's centre is the mean energy of the middle 80% of its filled states, over all its element's atoms, and its marks are the means around their 10% and 90% points. Its count includes its share of the bonds, so a formally empty shell has one too.", "Energies are from the Fermi level, and states are counted down to −12 eV, or −17 for Ba 5p, Sn 5s and Sn 5p. A shell may have gaps between its marks, so its centre is a mean and needn't be a level. Weight in a distant band can pull a mark far out, and the centre too.", "Densities of states are of both spins, and are converged to about 5%, except beside narrow peaks and in dips. Those at the Fermi level are averaged over about 0.1 eV, so beside a steep edge they take in its tail.", "The rest of the states lies in shells that aren't named, such as most elements' outer s, or in no orbital, as between the atoms. Most metals' empty p shells aren't projected on, so their neighbours' counts and shares take in part of that weight.", "The empty d shell of Ba is projected on for the shares, and not for the counts.", "The d shell of Ba is wide enough to take in part of the neighbours' states, so its weight at the Fermi level can be too high.", "These states are calculated without spin–orbit coupling, which would split Ba 5p, Pt 5d and Sn 5p."], "values": {"filled_shells": {"Ba 5p": {"electrons_per_atom": 6.0, "centre_eV": -13.94, "lower_mark_eV": -14.3, "upper_mark_eV": -13.5}, "Pt 5d": {"electrons_per_atom": 9.2, "centre_eV": -3.12, "lower_mark_eV": -4.2, "upper_mark_eV": -1.9}, "Sn 5s": {"electrons_per_atom": 1.6, "centre_eV": -7.21, "lower_mark_eV": -9.1, "upper_mark_eV": -2.8}, "Sn 5p": {"electrons_per_atom": 3.3, "centre_eV": -2.22, "lower_mark_eV": -5.7, "upper_mark_eV": -0.4}}, "states_at_the_fermi_level_per_eV_per_atom": 0.5, "mean_states_per_eV_per_atom_in_ranges_from_the_fermi_level": {"−1.5 to 0 eV": 0.62, "−0.3 to 0 eV": 0.52, "0 to 0.3 eV": 0.56, "0 to 1.5 eV": 0.57}, "shares_at_the_fermi_level_percent": {"Sn 5p": 42, "Ba 5d": 34, "Pt 5d": 14, "Sn 5s": 2, "the rest": 9}, "states_at_the_fermi_level_per_eV_per_atom_of_its_element": {"Ba 5d": 0.45, "Pt 5d": 0.27, "Sn 5s": 0.021, "Sn 5p": 0.56}}, "structure": {"cell": {"a": 4.702, "b": 12.256, "c": 17.08}, "sites": [["Ba", "4c", 0, 0.1546, 0.25], ["Ba", "8f", 0, 0.4517, 0.1068], ["Pt", "8f", 0, 0.2546, 0.6092], ["Sn", "4c", 0, 0.8545, 0.25], ["Sn", "8f", 0, 0.1763, 0.0406]], "relaxed_in": "r²SCAN", "starting_structure": "a calculated one from the Alexandria database"}, "ground_state": {"method": "r²SCAN", "program": "our DFT code", "energy_above_hull_meV_per_atom": 91, "magnetic_order": "none"}, "notes_on_the_results": {"notes": ["Within 1.5 eV of the Fermi level the density of states, per eV and atom and averaged over about 0.1 eV, is highest (0.84) at −0.70 eV. It stays above half of that from −1.48 to +0.62 eV. Within 1.5 eV of the Fermi level it is lowest (0.39) at the lower end of that range."]}, "run_times": {"this_property": ["Our DFT code, r²SCAN single point with density of states, 2 runs (16 atoms, 192 k-points, 900-point k-mesh for the density of states): 2.5 to 2.9 min each on 16 vCPUs (Intel Xeon).", "Of these, the runs added for the analysis of the shells (methods run: r²SCAN) used 47 vCPU-minutes.", "Of these, the runs added for the analysis of the Fermi level (methods run: r²SCAN) used 39 vCPU-minutes.", "A calculation may also rest on runs that weren't added for it."]}}